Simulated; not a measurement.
{"formula": "Ti2PdPtZn4", "space_group": "P-4m2", "property": "optical response and colour of a metal", "method": {"name": "r²SCAN", "program": "dft", "known_error": "In our tests on 21 metals, its reflectance near 633 nm missed the measured one by 4 percentage points in the median, but by 19 to 28 in copper, TiN and AuAl₂, and in an earlier test by 38 in VN."}, "notes": ["The spectrum is that of independent particles, without local fields or spin–orbit coupling. The free electrons' damping isn't calculated, but taken as 0.1 eV. The transitions between bands are smeared by 0.1 eV, and their lifetimes, which would smooth peaks and dips, are left out.", "A reflectance is a flat surface's at normal incidence, and the colour is that of its mirror reflection in daylight. They and ε are means over polarisations. The film is free-standing and has that mean ε, and the sunlight is AM1.5G. The sphere is far smaller than the wavelength, and a value for a range is a mean over photon energy.", "The lowest plasmon is taken as the first energy at which ε₁ rises through zero with an ε₂ under 2, or under 5 if that zero is sharp. The strongest peak of energy loss can lie far higher. Over 8 eV ε₁ often grazes zero, so the plasmon can be many eV wide, and another zero could have counted. Its energy hasn't been tested against measurement."], "values": {"unscreened_plasma_energy_of_free_electrons_eV": 2.72, "least_unscreened_plasma_energy_over_polarisations_eV": 2.62, "polarisation_of_plasmon_and_onset": "none, as they are those of the mean ε", "lowest_plasmon_eV": 14.26, "interband_onset_eV": null, "reflectance_percent": {"450 nm": 42, "550 nm": 48, "633 nm": 54, "650 nm": 55}, "permittivity_at_633_nm": {"ε1": -1.2, "ε2": 19}, "interband_ε2": {"0.5 eV": 1.5, "0.75 eV": 3.0, "1 eV": 49, "1.25 eV": 50, "1.5 eV": 35, "2 eV": 18, "3 eV": 14, "5 eV": 12}, "plasmonic_quality_−ε1/ε2_at_633_nm": 0.06, "colour_CIELAB": {"L*": 75, "a*": 3, "b*": 7, "C*": 8}, "sunlight_absorbed_by_an_opaque_piece_percent": 46, "daylight_through_a_10_nm_film_percent": 29, "width_of_hyperbolic_range_eV": 0.0, "absorption_of_a_small_sphere_in_water_um2_per_um3": {"400 to 700 nm": 15, "700 to 1350 nm": 3.5}, "mean_interband_ε2_from_800_to_2500_nm": 30}, "structure": {"cell": {"a": 4.337, "c": 6.177}, "sites": [["Ti", "2g", 0, 0.5, 0.2526], ["Pd", "1a", 0, 0, 0], ["Pt", "1c", 0.5, 0.5, 0.5], ["Zn", "1b", 0.5, 0.5, 0], ["Zn", "1d", 0, 0, 0.5], ["Zn", "2g", 0, 0.5, 0.7541]], "relaxed_in": "r²SCAN", "starting_structure": "a calculated one from the Open Quantum Materials Database"}, "ground_state": {"method": "r²SCAN", "program": "dft", "energy_above_hull_meV_per_atom": 44, "magnetic_order": "none"}, "notes_on_the_results": {"notes": ["The free electrons' plasma energy is 2.72 eV (2.8 across c and 2.6 along c). The mean ε₁ first rises through zero at 0.47 eV, but with an ε₂ of 8.9 that is too damped to count as a plasmon. The lowest zero that is sharp, or has little loss, is the plasmon at 14.26 eV.", "Up to 8 eV, the mean ε₂ of the transitions between bands has local peaks of 53 at 1.2 eV and 16 at 4.5 eV. It is already over 1 at 0.3 eV, the lowest energy that is looked at, so no onset is given. A clear window, in which it stays under 1 just above the plasmon, is looked for only where the plasmon lies under 5 eV.", "Between 0.5 and 5 eV, a small sphere of it in water absorbs with its most prominent peak at 3.13 eV, where its cross-section for each volume is 22 μm² per μm³ and ε is 3.0 + 11i. By 5 eV that cross-section has risen further, to 44. The sphere's plasmon needs ε₁ near −3.5 and a small ε₂.", "From 1.38 eV to 1.45 eV, ε₁ is negative for one polarisation and positive for another. But to count as hyperbolic it has to be larger in size than ε₂ in both, and no such range is 0.05 eV wide. Within that stretch it comes nearest at 1.42 eV, where ε is 1.8 + 42i across c and −1.3 + 40i along c."]}, "run_times": {"this_property": ["r²SCAN single point with independent-particle optics (8 atoms, 490 k-points, 245-point k-mesh for the optics, 113 bands, k·p interpolation between the k-points): 78 s on 4 vCPUs (AMD EPYC)."]}}